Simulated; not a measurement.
{"formula": "MgGeTeO6", "space_group": "P-31c", "property": "point defect", "of": {"defect": "Te on Ge's site"}, "method": {"name": "HSE06 supercell at one k-point, with the atoms held where r²SCAN left them after a search in PBEsol, and corrected for its size", "program": "VASP 6.6.1, with our DFT code for the band gap and the permittivities, and pydefect 0.10.1 for the correction"}, "notes": ["Charges from +2 to 0 were calculated, in a supercell of 72 atoms whose images lie 9.9 Å apart. There, at one mean-value k-point, away from Γ, VASP relaxed ten defect structures with PBEsol, and then, with r²SCAN, the best at each charge that the defect held. A relaxation stops, often at its first step in the second functional, once it is predicted to gain under 4 meV more in the first or 8 meV in the second, and that gain is counted. One that runs out of steps may have up to 50 meV left. The size correction (after Kumagai and Oba) uses a static permittivity of 7.8 to 10.6 by axis.", "VASP then ran HSE06 on three of the defect's structures and on the perfect cell, with the atoms held. Those are the states that were stable in r²SCAN or might become so, and the hybrid hasn't tested any other charge. The valence-band top is the perfect cell's highest level, moved by r²SCAN's step from its k-point to the true top, and the gap of 4.7 eV is HSE06's by our DFT code. These values leave out spin–orbit coupling, which hardly changes the ground state's gap.", "Only the nearest neighbours are listed, so longer bonds may be left out.", "The remaining notes are on the crystal's structure and ground state.", "The gap in r²SCAN is typically 20 to 30% too narrow, by our tests."], "caution": "Some of these results are doubtful; see the notes after them.", "values": {"host_band_gap_eV": 4.73, "stable_charges": [2, 1, 0], "further_charges_may_be_stable": true, "transition_levels": [{"charges": "+2/+1", "above_valence_band_eV": 3.13, "below_conduction_band_eV": 1.6}, {"charges": "+1/0", "above_valence_band_eV": 3.17, "below_conduction_band_eV": 1.56}]}, "structure": {"cell": {"a": 4.969, "c": 9.096}, "sites": [["Mg", "2b", 0, 0, 0], ["Ge", "2c", "1/3", "2/3", 0.25], ["Te", "2d", "2/3", "1/3", 0.25], ["O", "12i", 0.0045, 0.359, 0.1354]], "relaxed_in": "r²SCAN", "starting_structure": "a calculated one from the Alexandria database"}, "ground_state": {"method": "r²SCAN", "program": "our DFT code", "energy_above_hull_meV_per_atom": 0, "magnetic_order": "none"}, "notes_on_the_results": {"notes": ["As the Fermi level rises through the gap, the defect's charge goes from +2 to +1, then 0. (+2/+1) lies 3.13 eV above the valence-band top and 1.60 eV below the conduction-band bottom. (+1/0) lies 3.17 eV above the valence-band top and 1.56 eV below the conduction-band bottom. No negative state was found to be stable in the gap.", "Counting from the valence-band top, the study from r²SCAN's energies, in the same gap, has (+2/+1) at 3.20 eV; (+1/0) at 3.25 eV.", "At a charge of +2, it has 6 O at 1.92 Å, where Ge had 6 O at 1.90 Å. At a charge of +1, with one unpaired electron and 94% of the atoms' spin on one Te and six O, it has 6 O at 2.03 Å, where Ge had 6 O at 1.90 Å. At a charge of 0, it has 6 O at 2.13 Å, where Ge had 6 O at 1.90 Å.", "No run was made at a negative charge, since the search stops where PBEsol shows no level of the defect's own for more electrons, so such a state isn't ruled out.", "The charge +1 is stable by only 0.02 eV, which is within this method's error, so it may not be stable at all. HSE06 often makes so wide a gap too narrow, by a few tenths of an eV or, in the widest, by over 2 eV, so levels may lie further from one edge or both than is given, and one just inside the true gap may be missed."], "on_the_method": {"known_error": "This sort of defect wasn't checked systematically, but donors' levels deeper than 0.1 eV were 0.3 eV from measured ones on average, and anion vacancies' 0.5 eV."}}, "run_times": {"this_property": ["Our DFT code, r²SCAN single point (18 atoms, 75 k-points): 8 s on 4 vCPUs (Intel Xeon Platinum 8488C).", "Our DFT code, HSE06 single point with band energies (18 atoms, 32 k-points, bands at 3 k-points): 45 s on 16 vCPUs (Intel Xeon Platinum 8488C).", "Our DFT code, r²SCAN single point with band energies (18 atoms, 144 k-points, bands at 4 k-points): 15 s on 4 vCPUs (Intel Xeon 6975P-C).", "Our DFT code, r²SCAN DFPT Γ-point phonons, permittivity and Born charges with their ground state (18 atoms, 75 k-points, further k-points of its own for the field's response): 29 s on 16 vCPUs (AMD EPYC).", "pydefect, finite-size charge corrections, 10 runs: 2 to 3 s each on 4 vCPUs, summing to 23 s.", "Its runs, timed or not, include those on the perfect crystal, and the semilocal search for the defect's structures."]}}